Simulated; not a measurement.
{"series": "The ions of ScCl₃₋ₙ(NCO)ₙ, in the gas", "what_changes": "the number of Cl ligands that NCO replaces, n", "about": "These values are gathered from the members' own records, and the series may have further members that aren't given here. A pair of members is compared in the methods that have both. The methods disagree on it if two put it in opposite orders, each by more than any stated margin, and it's otherwise too close to tell if one is within that margin. Signs are counted likewise. A percentage is null where the mean size is within the margin. Agreement between methods doesn't show that they're right.", "quantities": [{"quantity": "the vertical ionisation energy, in eV", "methods_and_checks": ["Single points in PySCF, in a triple-zeta basis with diffuse functions (quadruple zeta for CCSD(T)), on ωB97X-D3(BJ) structures, with a shared spin–orbit shift and, unless the value is vertical, zero-point energy. A member may never have been made. The check that follows covers only the members that are marked as within it. On 24 measured vertical ionisation energies of transition metals' compounds (d⁰ and d¹⁰ halides and oxides, metallocenes and two carbonyls), ωB97M-V is off by a mean of 0.22 eV (2.3%), which passes the limit of 5% that was set beforehand, as do its trends."], "members": [{"member": "ScCl3", "ωB97M-V": 11.67, "PBE0-D3(BJ)": 11.17, "r²SCAN-D4": 10.9, "B2GP-PLYP-D3(BJ)": 11.5, "CCSD(T)": 11.76}, {"member": "ScCl2(NCO)", "ωB97M-V": 11.12, "PBE0-D3(BJ)": 10.75, "r²SCAN-D4": 10.45, "B2GP-PLYP-D3(BJ)": 11.24, "CCSD(T)": 11.18}, {"member": "Sc(NCO)3", "ωB97M-V": 10.86, "PBE0-D3(BJ)": 10.25, "r²SCAN-D4": 9.83, "B2GP-PLYP-D3(BJ)": 10.58, "CCSD(T)": 10.87}], "agreement": {"margin": 0.05, "all methods": {"on_each_member's_sign": {"agree": 3, "disagree": 0}, "on_each_pair's_order": {"agree": 3, "disagree": 0}}, "PBE0-D3(BJ) against ωB97M-V": {"on_each_member's_sign": {"agree": 3, "disagree": 0}, "on_each_pair's_order": {"agree": 3, "disagree": 0}, "mean_difference": -0.493, "mean_absolute_difference_as_percent_of_the_mean_size": 4.4, "mean_absolute_difference_in_changes_between_members_as_percent_of_their_mean_size": 29.6}, "r²SCAN-D4 against ωB97M-V": {"on_each_member's_sign": {"agree": 3, "disagree": 0}, "on_each_pair's_order": {"agree": 3, "disagree": 0}, "mean_difference": -0.823, "mean_absolute_difference_as_percent_of_the_mean_size": 7.3, "mean_absolute_difference_in_changes_between_members_as_percent_of_their_mean_size": 44.4}, "B2GP-PLYP-D3(BJ) against ωB97M-V": {"on_each_member's_sign": {"agree": 3, "disagree": 0}, "on_each_pair's_order": {"agree": 3, "disagree": 0}, "mean_difference": -0.11, "mean_absolute_difference_as_percent_of_the_mean_size": 1.7, "mean_absolute_difference_in_changes_between_members_as_percent_of_their_mean_size": 49.4}, "CCSD(T) against ωB97M-V": {"on_each_member's_sign": {"agree": 3, "disagree": 0}, "on_each_pair's_order": {"agree": 3, "disagree": 0}, "mean_difference": 0.0533, "mean_absolute_difference_as_percent_of_the_mean_size": 0.5, "mean_absolute_difference_in_changes_between_members_as_percent_of_their_mean_size": 9.9}}}, {"quantity": "the adiabatic ionisation energy, in eV", "methods_and_checks": ["Single points in PySCF, in a triple-zeta basis with diffuse functions (quadruple zeta for CCSD(T)), on ωB97X-D3(BJ) structures, with a shared spin–orbit shift and, unless the value is vertical, zero-point energy. A member may never have been made. Each ion has the lowest form that any start reached. Other isomers weren't searched for, and may lie lower. The check that follows covers only the members that are marked as within it. On 23 measured adiabatic ionisation energies of transition metals' compounds (small oxides, carbonyls, Cp compounds and three monofluorides), ωB97M-V is off by a mean of 0.22 eV (2.9%), which passes the limit of 5% that was set beforehand, as do its trends."], "members": [{"member": "ScCl3", "ωB97M-V": 10.93, "PBE0-D3(BJ)": 10.73, "r²SCAN-D4": 10.65, "B2GP-PLYP-D3(BJ)": 10.95, "CCSD(T)": 11.06}, {"member": "ScCl2(NCO)", "ωB97M-V": 10.62, "PBE0-D3(BJ)": 10.53, "r²SCAN-D4": 10.35, "B2GP-PLYP-D3(BJ)": 10.76, "CCSD(T)": 10.7}, {"member": "Sc(NCO)3", "note": "In r²SCAN-D4 the adiabatic ionisation energy is above the vertical one, by up to 0.11 eV in electronic energy, which a method's own lowest structures and states couldn't give. These are single points on ωB97X-D3(BJ)'s, so at least one of the two values is poor there.", "ωB97M-V": 10.41, "PBE0-D3(BJ)": 10.16, "r²SCAN-D4": 9.93, "B2GP-PLYP-D3(BJ)": 10.43, "CCSD(T)": 10.52}], "agreement": {"margin": 0.05, "all methods": {"on_each_member's_sign": {"agree": 3, "disagree": 0}, "on_each_pair's_order": {"agree": 3, "disagree": 0}}, "PBE0-D3(BJ) against ωB97M-V": {"on_each_member's_sign": {"agree": 3, "disagree": 0}, "on_each_pair's_order": {"agree": 3, "disagree": 0}, "mean_difference": -0.18, "mean_absolute_difference_as_percent_of_the_mean_size": 1.7, "mean_absolute_difference_in_changes_between_members_as_percent_of_their_mean_size": 30.8}, "r²SCAN-D4 against ωB97M-V": {"on_each_member's_sign": {"agree": 3, "disagree": 0}, "on_each_pair's_order": {"agree": 3, "disagree": 0}, "mean_difference": -0.343, "mean_absolute_difference_as_percent_of_the_mean_size": 3.2, "mean_absolute_difference_in_changes_between_members_as_percent_of_their_mean_size": 40.4}, "B2GP-PLYP-D3(BJ) against ωB97M-V": {"on_each_member's_sign": {"agree": 3, "disagree": 0}, "on_each_pair's_order": {"agree": 3, "disagree": 0}, "mean_difference": 0.06, "mean_absolute_difference_as_percent_of_the_mean_size": 0.6, "mean_absolute_difference_in_changes_between_members_as_percent_of_their_mean_size": 23.1}, "CCSD(T) against ωB97M-V": {"on_each_member's_sign": {"agree": 3, "disagree": 0}, "on_each_pair's_order": {"agree": 3, "disagree": 0}, "mean_difference": 0.107, "mean_absolute_difference_as_percent_of_the_mean_size": 1.0, "mean_absolute_difference_in_changes_between_members_as_percent_of_their_mean_size": 9.6}}}, {"quantity": "the adiabatic electron affinity, in eV", "methods_and_checks": ["Single points in PySCF, in a triple-zeta basis with diffuse functions (quadruple zeta for CCSD(T)), on ωB97X-D3(BJ) structures, with a shared spin–orbit shift and, unless the value is vertical, zero-point energy. A member may never have been made. Each ion has the lowest form that any start reached. Other isomers weren't searched for, and may lie lower. The check that follows covers only the members that are marked as within it. On 36 measured adiabatic electron affinities of transition metals' compounds (mostly oxides and carbonyls, with only two halides), ωB97M-V is off by a mean of 0.20 eV (9.8%), which passes the limit of 12% that was set beforehand, as do its trends."], "members": [{"member": "ScCl3", "ωB97M-V": 1.92, "PBE0-D3(BJ)": 1.86, "r²SCAN-D4": 1.83, "B2GP-PLYP-D3(BJ)": 1.79, "CCSD(T)": 1.75}, {"member": "ScCl2(NCO)", "ωB97M-V": 1.93, "PBE0-D3(BJ)": 1.87, "r²SCAN-D4": 1.84, "B2GP-PLYP-D3(BJ)": 1.81, "CCSD(T)": 1.79}, {"member": "Sc(NCO)3", "ωB97M-V": 1.96, "PBE0-D3(BJ)": 1.89, "r²SCAN-D4": 1.86, "B2GP-PLYP-D3(BJ)": 1.86, "CCSD(T)": 1.86}], "agreement": {"margin": 0.05, "all methods": {"on_each_member's_sign": {"agree": 3, "disagree": 0}, "on_each_pair's_order": {"agree": 0, "disagree": 0, "too_close_to_tell": 3}}, "PBE0-D3(BJ) against ωB97M-V": {"on_each_member's_sign": {"agree": 3, "disagree": 0}, "on_each_pair's_order": {"agree": 0, "disagree": 0, "too_close_to_tell": 3}, "mean_difference": -0.0633, "mean_absolute_difference_as_percent_of_the_mean_size": 3.3, "mean_absolute_difference_in_changes_between_members_as_percent_of_their_mean_size": null}, "r²SCAN-D4 against ωB97M-V": {"on_each_member's_sign": {"agree": 3, "disagree": 0}, "on_each_pair's_order": {"agree": 0, "disagree": 0, "too_close_to_tell": 3}, "mean_difference": -0.0933, "mean_absolute_difference_as_percent_of_the_mean_size": 4.8, "mean_absolute_difference_in_changes_between_members_as_percent_of_their_mean_size": null}, "B2GP-PLYP-D3(BJ) against ωB97M-V": {"on_each_member's_sign": {"agree": 3, "disagree": 0}, "on_each_pair's_order": {"agree": 0, "disagree": 0, "too_close_to_tell": 3}, "mean_difference": -0.117, "mean_absolute_difference_as_percent_of_the_mean_size": 6.0, "mean_absolute_difference_in_changes_between_members_as_percent_of_their_mean_size": null}, "CCSD(T) against ωB97M-V": {"on_each_member's_sign": {"agree": 3, "disagree": 0}, "on_each_pair's_order": {"agree": 0, "disagree": 0, "too_close_to_tell": 3}, "mean_difference": -0.137, "mean_absolute_difference_as_percent_of_the_mean_size": 7.1, "mean_absolute_difference_in_changes_between_members_as_percent_of_their_mean_size": null}}}, {"quantity": "the peak of the total cross section for ionisation by electrons, in Å²", "methods_and_checks": ["The binary-encounter-Bethe (BEB) model, on PySCF's Hartree–Fock orbitals with its threshold moved to DFT's ionisation energy, or on G₀W₀'s levels from ωB97X-D3(BJ). Both have core potentials beyond Ne. On 1 measured peak cross section of a transition metal's compound, BEB on Hartree–Fock's levels is off by 0.30 Å² (2.0%), but that is too few to judge."], "members": [{"member": "ScCl3", "BEB on Hartree–Fock's levels": 12.2, "BEB on G₀W₀'s levels": 13.6}, {"member": "ScCl2(NCO)", "BEB on Hartree–Fock's levels": 12.9, "BEB on G₀W₀'s levels": 14.7}, {"member": "Sc(NCO)3", "BEB on Hartree–Fock's levels": 14.7, "BEB on G₀W₀'s levels": 17.1}], "agreement": {"BEB on G₀W₀'s levels against BEB on Hartree–Fock's levels": {"on_each_member's_sign": {"agree": 3, "disagree": 0}, "on_each_pair's_order": {"agree": 3, "disagree": 0}, "mean_difference": 1.87, "mean_absolute_difference_as_percent_of_the_mean_size": 14.1, "mean_absolute_difference_in_changes_between_members_as_percent_of_their_mean_size": 40.0}}}, {"quantity": "the mean static electronic polarisability, in Å³", "methods_and_checks": ["ωB97M-V without its VV10 term, in PySCF, with all electrons in x2c-TZVPPall and diffuse functions. The polarisability is the electronic part alone, from the dipole in small static fields. The check that follows covers only the members that are marked as within it. On 16 measured polarisabilities (of hydrides, halides, three metallocenes and OsO4), ωB97M-V is off by a mean of 0.31 Å³ (3.6%), which passes the limit of 6% that was set beforehand, as do its trends."], "members": [{"member": "ScCl3", "ωB97M-V": 11.2}, {"member": "ScCl2(NCO)", "ωB97M-V": 12.6}, {"member": "Sc(NCO)3", "ωB97M-V": 15.3}]}]}